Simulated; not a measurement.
{"formula": "Ba2Ag3ZnSn4", "space_group": "P-4m2", "property": "orbital make-up of the electronic states", "method": {"name": "r²SCAN, with Löwdin's projections of the states", "program": "our DFT code", "known_error": "In our tests on 61 crystals, our DFT code and VASP agreed within 0.05 eV on a centre and 1 point on a share nine times in ten, but another choice of orbitals often changes a share by 10 to 60% of itself, and typically moves a centre by 0.1 eV, or by 0.3 for an early metal's d and 0.7 for a metal's p."}, "notes": ["Our DFT code projects the states on free atoms' orbitals, made orthogonal by Löwdin's method, and our own script averages over energy, so counts and shares are approximate.", "A shell's centre is the mean energy of the middle 80% of its filled states, over all its element's atoms, and its marks are the means around their 10% and 90% points. Its count includes its share of the bonds, so a formally empty shell has one too.", "In our tests against measurement (in arXiv:1505.05245 and arXiv:2007.11150), r²SCAN put the d states of Zn and Cd 1.6 to 3.2 eV too high.", "Energies are from the Fermi level, and states are counted down to −12 eV, or −17 for Ba 5p, Zn 3d, Sn 5s and Sn 5p. A shell may have gaps between its marks, so its centre is a mean and needn't be a level. Weight in a distant band can pull a mark far out, and the centre too.", "Densities of states are of both spins, and are converged to about 5%, except beside narrow peaks and in dips. Those at the Fermi level are averaged over about 0.1 eV, so beside a steep edge they take in its tail.", "The rest of the states lies in shells that aren't named, such as most elements' outer s, or in no orbital, as between the atoms. Most metals' empty p shells aren't projected on, so their neighbours' counts and shares take in part of that weight.", "The empty d shell of Ba is projected on for the shares, and not for the counts.", "The d shell of Ba is wide enough to take in part of the neighbours' states, so its weight at the Fermi level can be too high.", "These states are calculated without spin–orbit coupling, which would split Ba 5p and Sn 5p."], "values": {"filled_shells": {"Ba 5p": {"electrons_per_atom": 6.0, "centre_eV": -13.68, "lower_mark_eV": -13.8, "upper_mark_eV": -13.4}, "Ag 4d": {"electrons_per_atom": 9.8, "centre_eV": -5.06, "lower_mark_eV": -5.6, "upper_mark_eV": -4.2}, "Zn 3d": {"electrons_per_atom": 10.0, "centre_eV": -7.32, "lower_mark_eV": -7.7, "upper_mark_eV": -7.0}, "Sn 5s": {"electrons_per_atom": 1.7, "centre_eV": -7.17, "lower_mark_eV": -9.0, "upper_mark_eV": -2.6}, "Sn 5p": {"electrons_per_atom": 3.4, "centre_eV": -2.28, "lower_mark_eV": -6.0, "upper_mark_eV": -0.4}}, "states_at_the_fermi_level_per_eV_per_atom": 0.4, "mean_states_per_eV_per_atom_in_ranges_from_the_fermi_level": {"−1.5 to 0 eV": 0.53, "−0.3 to 0 eV": 0.41, "0 to 0.3 eV": 0.41, "0 to 1.5 eV": 0.28}, "shares_at_the_fermi_level_percent": {"Sn 5p": 59, "Ba 5d": 21, "Ag 4d": 6, "Sn 5s": 5, "the rest": 9}, "states_at_the_fermi_level_per_eV_per_atom_of_its_element": {"Ba 5d": 0.42, "Ag 4d": 0.083, "Zn 3d": 0.011, "Sn 5s": 0.049, "Sn 5p": 0.59}}, "structure": {"cell": {"a": 4.758, "c": 11.708}, "sites": [["Ba", "2g", 0, 0.5, 0.2429], ["Ag", "1a", 0, 0, 0], ["Ag", "2g", 0, 0.5, 0.6363], ["Zn", "1b", 0.5, 0.5, 0], ["Sn", "1c", 0.5, 0.5, 0.5], ["Sn", "1d", 0, 0, 0.5], ["Sn", "2g", 0, 0.5, 0.8739]], "relaxed_in": "r²SCAN", "starting_structure": "a calculated one from the Alexandria database"}, "ground_state": {"method": "r²SCAN", "program": "our DFT code", "energy_above_hull_meV_per_atom": 16, "magnetic_order": "none"}, "notes_on_the_results": {"notes": ["Within 1.5 eV of the Fermi level the density of states, per eV and atom and averaged over about 0.1 eV, is highest (0.65) at −1.30 eV. It stays above half of that from −2.48 to +0.58 eV, which reaches beyond those 1.5 eV. Within 1.5 eV of the Fermi level it is lowest (0.11) at the upper end of that range."]}, "run_times": {"this_property": ["Our DFT code, r²SCAN single point with density of states, 2 runs (10 atoms, 192 k-points, 1,176-point k-mesh for the density of states): 40 to 42 s each on 16 vCPUs (AMD EPYC).", "Of these, the runs added for the analysis of the shells (methods run: r²SCAN) used 11 vCPU-minutes.", "Of these, the runs added for the analysis of the Fermi level (methods run: r²SCAN) used 11 vCPU-minutes.", "A calculation may also rest on runs that weren't added for it."]}}